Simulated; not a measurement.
{"formula": "Hf2TiAl", "space_group": "Pmma", "property": "relaxed structure and formation energy", "method": {"name": "r²SCAN", "program": "dft", "known_error": "On alloys and other crystals with few anions or none in our tests, it missed measured formation enthalpies by 0.05 eV per atom and volumes by 1.5% on average. Its competing phases and elements may have used any of our builds. Put on one zero, their energies agreed within 0.13 meV per atom in nine of ten, but about one magnetic run in fifty ended in another state."}, "notes": ["A learned potential took the relaxation's first steps, and DFT finished it. No distortion of lower symmetry was looked for, except any that an order of spins or orbitals brings, so the crystal may be unstable against one.", "The values with spin–orbit coupling rest on a further run, with no atom moved. All the others leave it out.", "The hull is built from a list of measured and predicted phases of these elements, in the same method. Most of those were relaxed by a learned potential and then loosely by DFT, which in a few left the potential's cell as it was.", "In our tests the cohesive energies of 22 transition metals missed by 0.4 eV per atom on average, and a compound carries its elements' errors in proportion.", "The states at the Fermi level are averaged over about 0.1 eV.", "A label such as Hf1 counts that element's sites, in the structure's order.", "The formation energy is relative to hcp Hf, ω-Ti (lower in r²SCAN than its usual form) and fcc Al.", "Our list of phases has no other structure of this formula, so none was compared."], "structure": {"cell": {"a": 4.476, "b": 3.11, "c": 11.126}, "sites": [["Hf", "2e", 0.25, 0, 0.166], ["Hf", "2f", 0.25, 0.5, 0.6724], ["Ti", "2e", 0.25, 0, 0.4274], ["Al", "2f", 0.25, 0.5, 0.9357]], "relaxed_in": "r²SCAN", "before_relaxation": {"source": "a calculated one from the Alexandria database", "space_group": "Pmma", "cell": {"a": 4.484, "b": 3.12, "c": 11.149}, "sites": [["Hf", "2e", 0.25, 0, 0.1673], ["Hf", "2f", 0.25, 0.5, 0.6726], ["Ti", "2e", 0.25, 0, 0.4282], ["Al", "2f", 0.25, 0.5, 0.9352]]}}, "values": {"formation_energy_eV_per_atom": -0.197, "energy_above_hull_meV_per_atom": 76, "cohesive_energy_eV_per_atom": 5.45, "band_gap_eV": 0.0, "states_at_fermi_level_per_eV_per_atom": 0.55, "unenhanced_sommerfeld_coefficient_mJ_per_K2_per_mol_of_atoms": 1.3, "density_g_per_cm3": 9.26, "volume_Å3_per_atom": 19.36, "magnetic_order": "none", "formation_energy_with_spin_orbit_eV_per_atom": -0.201, "band_gap_with_spin_orbit_eV": 0.0, "states_at_fermi_level_with_spin_orbit_per_eV_per_atom": 0.56, "dimensions_of_bonding": 3, "is_polar": false, "nearest_neighbours_Å": {"Al–Al": 2.66, "Ti–Ti": 2.76, "Hf–Ti": 2.91, "Hf–Al": 2.93}, "neighbours": {"Hf1": "1 Ti at 2.91 Å, 6 Al (4 at 2.95 and 2 at 3.00 Å) and 6 Hf (2 at 3.11 and 4 at 3.26 Å)", "Hf2": "1 Al at 2.93 Å, 6 Ti (4 at 2.94 and 2 at 3.14 Å) and 6 Hf (2 at 3.11 and 4 at 3.26 Å)", "Ti": "4 Ti (2 at 2.76 and 2 at 3.11 Å) and 7 Hf (1 at 2.91, 4 at 2.94 and 2 at 3.14 Å)", "Al": "4 Al (2 at 2.66 and 2 at 3.11 Å) and 7 Hf (1 at 2.93, 4 at 2.95 and 2 at 3.00 Å)"}, "lowest_mixture_of_other_formulas": [{"formula": "Hf4Al3", "space_group": "P6/mmm", "share_of_atoms": 0.389, "formation_energy_eV_per_atom": -0.446, "structure_is_from": "the Materials Project"}, {"formula": "Ti3Al", "space_group": "P6_3/mmc", "share_of_atoms": 0.333, "formation_energy_eV_per_atom": -0.296, "structure_is_from": "the Materials Project"}, {"formula": "Hf", "share_of_atoms": 0.278}], "energy_above_that_mixture_meV_per_atom": 76}, "notes_on_the_results": {"notes": ["No lower state came from starting with parallel or opposed spins."]}, "run_times": {"relaxation_and_ground_state": ["The learned potential PET-MAD, first guess at the structure, which DFT may not use (8 atoms): 13 s on 4 vCPUs (AMD EPYC).", "r²SCAN single point, 7 runs (8 atoms): from 12 s (192 k-points, light settings) to 57 s (192 k-points, spin-polarised, light settings) on 4 vCPUs (Intel Xeon), summing to 3.8 min.", "r²SCAN single point, 4 runs (16 atoms, 96 k-points, spin-polarised, light settings): 13 to 40 s each on 16 vCPUs (Intel Xeon), summing to 94 s.", "r²SCAN relaxation, 2 runs (8 atoms): 13 s (252 k-points, 6 steps) and 16 s (576 k-points, 4 steps) on 16 vCPUs (Intel Xeon).", "r²SCAN single point with band energies (8 atoms, 294 k-points, bands at 267 k-points): 17 s on 16 vCPUs (Intel Xeon).", "r²SCAN single point with density of states (8 atoms, 120 k-points, 960-point k-mesh for the density of states): 24 s on 4 vCPUs (Intel Xeon).", "r²SCAN+SOC single point with density of states (8 atoms, 120 k-points, 960-point k-mesh for the density of states): 32 s on 16 vCPUs (Intel Xeon).", "Together these used 63 vCPU-minutes."]}}